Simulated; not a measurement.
{"formula": "HfIrGa", "space_group": "P-62m", "property": "Bader charges", "method": {"name": "r²SCAN, with Bader's analysis of the density", "program": "our DFT code", "known_error": "In our tests on over 100 crystals, our DFT code's and VASP's mean charges of an element differed by 0.01 e in the median, and by about 0.3 e at most, in perchlorates, where our DFT code's match a calculation with all the electrons."}, "notes": ["Sites are numbered by element in the order of the structure's list, and are given only where an element's atoms differ by 0.05 e or more.", "A Bader charge is not an oxidation state: in a salt it's usually smaller, and in an alloy it also counts how the atoms share the space.", "Our own script averages the atoms' charges, and gives any maximum of the density on a bond between two like atoms of a non-metal or metalloid to those atoms.", "Electrons between the atoms, as in an electride, count as an atom's unless the density has a maximum there.", "The values leave out spin–orbit coupling."], "caution": "The crystal's structure or ground state is in some doubt; see the notes after the results.", "values": {"mean_charges_e": {"Hf": 1.74, "Ir": -1.84, "Ga": 0.1}, "charges_of_unlike_sites_e": {"Ir1": -1.59, "Ir2": -1.97}, "mean_basin_volumes_Å3": {"Hf": 12.9, "Ir": 22.7, "Ga": 14.3}}, "structure": {"cell": {"a": 7.363, "c": 3.191}, "sites": [["Hf", "3f", 0.3854, 0, 0], ["Ir", "1a", 0, 0, 0], ["Ir", "2d", "1/3", "2/3", 0.5], ["Ga", "3g", 0.7209, 0, 0.5]], "relaxed_in": "r²SCAN", "starting_structure": "a calculated one, made by putting other elements into a structure from the Materials Project or the Crystallography Open Database and relaxing it with the learned potential PET-OMat"}, "ground_state": {"method": "r²SCAN", "program": "our DFT code", "energy_above_hull_meV_per_atom": 0, "magnetic_order": "ferromagnetic", "kind_of_order_is_decided_in_this_method": false}, "notes_on_the_results": {"notes": ["The remaining notes are on the crystal's structure and ground state.", "The magnetic order is undecided, since the lowest states are too close to rank with confidence. DFT often gives a metal weak moments that the real one lacks, so this one's may not be real.", "Spin–orbit coupling takes the ground state's density of states at the Fermi level from 0.31 to 0.24 per eV per atom.", "Spin–orbit coupling takes the ground state's largest spin moment from 0.20 to 0.12 μB."]}, "run_times": {"this_property": ["Our DFT code, r²SCAN single point with Bader charges (9 atoms, 768 k-points, spin-polarised): 2.8 min on 4 vCPUs (AMD EPYC)."]}}